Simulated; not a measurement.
{"formula": "NiVTe", "space_group": "P-3m1", "property": "magnetic ground state among collinear orders", "method": {"name": "r²SCAN+rVV10", "program": "dft", "known_error": "On metals of V to Ni other than oxides and halides in our tests, it told rightly whether a magnet has a net moment or is an antiferromagnet in 82 of 96, made strong magnets' net moments 14% too large on average, and gave moments to 13 of 22 that have no magnetic order. Its competing phases and elements may have used any of our builds. Put on one zero, their energies agreed within 0.13 meV per atom in nine of ten, but about one magnetic run in fifty ended in another state."}, "notes": ["The moments are spins alone, and a site's is that within a sphere whose radius is about 0.4 of its atom's shortest bond.", "The values with spin–orbit coupling rest on a further run, with no atom moved and the spins started along c. All the others leave it out.", "The polarisation is averaged over about 0.1 eV.", "Moments that are too large can reverse the polarisation's sign, as they do in iron.", "In our tests, without rVV10, r²SCAN made most magnetic metals' net moments too large, a few by over half. A weak moment can be several times too large, and even a large one may not be real."], "caution": "Some of these results are doubtful; see the notes after them.", "values": {"magnetic_order": "ferrimagnetic", "kind_of_order_is_decided_in_this_method": false, "net_moment_μB_per_formula_unit": 0.12, "magnetisation_T": 0.026, "site_moments_μB": {"Ni": [0.12, -0.07], "V": [0.99, -0.82]}, "spin_polarisation_at_fermi_level_percent": 42, "with_spin_orbit": {"sizes_of_spin_moments_μB": {"V": {"from": 0.81, "to": 1.02}}, "net_spin_moment_μB_per_formula_unit": 0.15}, "without_it_on_the_same_k_points": {"sizes_of_spin_moments_μB": {"V": {"from": 0.82, "to": 1.02}}, "net_spin_moment_μB_per_formula_unit": 0.14}, "list_of_orders": [{"order": "spins opposed in all of the V–V pairs at 2.51 Å, all of the Ni–V pairs at 2.88 Å and all of the V–V pairs at 7.25 Å", "energy_meV_per_magnetic_atom": -8.9}, {"order": "spins opposed in all of the V–V pairs at 2.51 Å and none at 7.25 Å (0.7 μB on V)", "energy_meV_per_magnetic_atom": -7.5}, {"order": "spins opposed in 2/3 of the V–V pairs at 2.51 Å and 1/3 at 7.25 Å", "energy_meV_per_magnetic_atom": -7.2}, {"order": "the ground state's order (spins opposed in all of the V–V pairs at 2.51 Å and all at 7.25 Å)", "energy_meV_per_magnetic_atom": -6.7}, {"order": "parallel spins (0.2 μB on Ni and 0.2 μB on V)", "energy_meV_per_magnetic_atom": 0}]}, "structure": {"cell": {"a": 4.072, "c": 7.752}, "sites": [["Ni", "2c", 0, 0, 0.1574], ["V", "2d", "1/3", "2/3", 0.0634], ["Te", "2d", "1/3", "2/3", 0.7054]], "relaxed_in": "r²SCAN+rVV10", "starting_structure": "a calculated one from the Alexandria database"}, "ground_state": {"method": "r²SCAN+rVV10", "program": "dft", "energy_above_hull_meV_per_atom": 157}, "notes_on_the_results": {"notes": ["Another order lies about as low in the rougher runs, and the net moment is small, so the kind of order isn't decided.", "By their coarse meshes of k-points, the list's energies can be several meV off.", "Spins are opposed in all of the V–V pairs at 2.55 Å.", "This is the lowest state found from 20 collinear starts. The list's distances and energies, per V, are from rougher runs with fewer k-points, on the structure relaxed from parallel spins. With the two compared states relaxed and with the full k-points, this state lies 14.6 meV per V below parallel spins. The order that is lowest in the list has no final run to set against this one, so the pattern of the opposed spins is in doubt. The list leaves out further states, from −3.0 up."]}}